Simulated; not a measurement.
{"material": "amorphous Zr₅₇Ta₂₇Si₁₀Nb₆ oxide", "nominal_atomic_percent": {"Nb": 1.9, "O": 68.4, "Si": 3.16, "Ta": 8.53, "Zr": 18.01}, "how_its_cells_were_made": "The learned potential PET-MAD-S 1.6 cooled 6 melts of about 100 atoms (starting temperature 3700 to 4400 K) at 82 to 98 K/ps, with its pressure corrected to DFT's, to 45% of their starting temperature, and then to 300 K in a few ps. VASP, in r²SCAN+rVV10 without spin, then relaxed each glass's atoms and volume at 0 K. Springs kept the hot anions from pairing. So fast a quench leaves more disorder than a real glass has, and the composition may really crystallise or unmix.", "cell": "Number 1 of 6. One cell's values scatter about the glass's.", "atoms_in_the_cell": {"Nb": 2, "O": 67, "Si": 3, "Ta": 8, "Zr": 18}, "structure": {"method": "A learned potential's quench, last relaxed in r²SCAN+rVV10 by our DFT code.", "cubic_cell_side_angstrom": 10.88, "positions_angstrom": {"Nb": [[5.68, 2.15, 2.56], [7.37, 6.67, 6.99]], "O": [[1.11, 2.01, 5.97], [2.23, 10.57, 5.23], [10.17, 0.52, 10.65], [1.96, 4.31, 3.7], [2.09, 4.61, 6.47], [1.19, 2.41, 8.53], [9.0, 6.63, 6.22], [5.51, 5.6, 10.32], [10.84, 9.79, 1.92], [3.9, 8.15, 6.91], [1.85, 0.26, 0.44], [10.36, 4.23, 7.22], [1.56, 3.04, 0.91], [4.15, 0.08, 7.01], [7.46, 2.29, 1.94], [8.73, 10.24, 8.13], [5.93, 6.05, 3.21], [8.84, 1.77, 6.4], [1.27, 7.05, 1.5], [5.65, 6.56, 5.61], [9.25, 2.02, 8.78], [4.99, 9.51, 4.8], [6.15, 9.41, 10.83], [3.99, 1.3, 2.03], [0.66, 6.68, 5.17], [10.25, 6.42, 10.8], [2.03, 6.89, 7.57], [8.0, 4.83, 3.86], [6.12, 7.73, 8.28], [3.48, 9.16, 2.69], [7.56, 3.66, 10.12], [8.12, 6.08, 8.78], [3.28, 2.27, 6.98], [0.24, 0.31, 7.39], [1.87, 1.72, 3.44], [6.96, 8.34, 3.34], [8.55, 7.99, 1.15], [0.29, 9.1, 10.49], [6.69, 0.34, 6.2], [9.98, 3.91, 10.7], [7.03, 4.83, 6.51], [4.94, 7.3, 1.36], [6.66, 2.67, 4.62], [10.06, 7.13, 2.99], [3.02, 5.2, 1.15], [6.23, 10.56, 8.5], [7.24, 8.61, 6.09], [4.23, 1.73, 4.56], [4.49, 4.14, 5.53], [4.66, 0.67, 10.33], [6.27, 2.41, 7.98], [5.07, 3.86, 3.1], [9.94, 2.08, 1.99], [10.5, 7.86, 7.96], [5.19, 3.16, 0.67], [5.94, 0.34, 3.21], [3.6, 3.02, 9.6], [10.38, 3.09, 4.29], [0.14, 4.82, 2.22], [1.47, 5.04, 9.29], [3.28, 6.67, 4.26], [8.66, 0.34, 3.99], [4.22, 4.87, 8.04], [1.94, 9.62, 8.04], [7.36, 0.94, 10.16], [3.5, 8.1, 9.53], [7.65, 5.56, 1.09]], "Si": [[2.77, 8.22, 8.1], [0.39, 10.5, 0.53], [6.05, 10.82, 10.1]], "Ta": [[2.46, 3.85, 8.27], [10.4, 7.98, 1.26], [6.26, 4.73, 4.69], [0.62, 2.95, 2.69], [7.82, 0.95, 7.94], [10.49, 2.39, 7.24], [2.16, 0.47, 6.86], [8.65, 5.28, 10.4]], "Zr": [[1.1, 5.13, 0.41], [0.08, 6.21, 6.92], [3.16, 1.74, 0.28], [5.24, 1.82, 6.32], [4.8, 7.87, 3.47], [2.66, 3.04, 5.0], [7.16, 10.04, 4.4], [8.65, 2.29, 3.85], [4.92, 5.2, 1.45], [5.29, 7.7, 10.27], [10.58, 9.64, 8.58], [5.56, 3.75, 9.5], [5.57, 9.34, 6.97], [3.69, 6.05, 6.29], [8.03, 6.71, 2.74], [8.92, 2.13, 0.11], [1.3, 6.23, 3.4], [3.55, 10.82, 3.63]]}}, "density": {"method": "The volume that VASP's r²SCAN+rVV10 gave after the learned potential's quench.", "known_error": "It was 4% from the measured density (root mean square) in 45 oxide glasses and dense films.", "g_per_cm3": 5.71}, "thermal_conductivity": {"method": "Calculated by the harmonic theory of Allen and Feldman, in r²SCAN+rVV10 without spin, by our plane-wave PAW DFT code. That relaxed the cell's atoms again at its volume, to 0.003 eV/Å, and found its force constants by perturbation theory, at 500 eV and Γ. They were interpolated to 4×4×4 wavevectors, with the long-ranged forces of the Born charges. A mode's diffusivity sums its couplings to the others by the heat flux, and we gave that sum's delta function a Gaussian's standard deviation of 1.2 meV, which is four spacings of the lower half of the modes. The modes have Bose–Einstein statistics, and the structure is frozen at every temperature. Anharmonicity, the long free paths of sound waves, any electrons' heat and a film's interfaces are left out.", "known_error": "It usually reads low, and it failed its check on films. For about 55 bulk oxide glasses at room temperature, it gave a median 0.8 of the measured value, and 0.65 to 1.1 for eight in ten. About a quarter of those were measured as diffusivities, which we multiplied by our own heat capacities. For 19 oxide and nitride films the median was 0.8 too, but that range was 0.5 to 1.6, and it predicted the changes between one laboratory's films no better than assuming none. In–Zn and In–Ga–Zn oxides read 0.45 to 0.75, and no oxide of Hf or Zr could be checked. Other temperatures are nearly unchecked, and the cold values can be much lower still, as Si₃N₄'s was at 100 K.", "at_300_k_w_per_m_k": 0.8, "along_x_y_and_z_at_300_k_w_per_m_k": [0.835, 0.796, 0.769], "by_temperature_w_per_m_k": {"100 K": 0.393, "150 K": 0.547, "200 K": 0.659, "250 K": 0.741, "300 K": 0.8, "400 K": 0.876, "500 K": 0.919, "600 K": 0.945}}, "dielectric_response": {"method": "Perturbation theory in r²SCAN+rVV10 by our DFT code, on a shifted 2×2×2 mesh, with the ions' part from the harmonic modes at Γ. One soft mode can dominate that part in a cell.", "known_error": "These weren't themselves checked against measurements. In 356 oxide cells both constants were a median 2% above those of a method in VASP, whose static constant erred by about 25% against measured oxides. That one was 1.6 to 1.8 times too high for five of nine films with much La or Zr, and only 0.4 to 0.6 of the four highest measured constants, those of Nb₂O₅, SrTa₂O₆, LaLuO₃ and a bismuth borate.", "electronic_dielectric_constant": 4.28, "static_dielectric_constant": 20.2, "mean_born_charges_e": {"Nb": 5.82, "O": -2.42, "Si": 3.66, "Ta": 5.75, "Zr": 5.18}}, "run_times": ["r²SCAN+rVV10 relaxation, perturbation theory with a field and Allen–Feldman sums in our DFT code (98 atoms): 568 s on 16 vCPUs (AMD EPYC)."]}